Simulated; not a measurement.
{"formula": "NaSH", "space_group": "P2_1/m", "property": "band gap under pressure", "method": {"name": "r²SCAN, from cells of slightly less and more volume with the shape and atoms relaxed, at 0 K", "program": "dft", "known_error": "In our tests of r²SCAN on nine mostly stiff crystals without moments, the gap's dE/d ln V was on average 1.0 eV from the measured one and its dE/dP 7 meV per GPa, though a soft crystal's error per GPa can be many times that."}, "notes": ["The remaining notes are on the crystal's structure and ground state.", "The gap in r²SCAN is typically 20 to 30% too narrow, by our tests."], "values": {"gap_slope_with_pressure_meV_per_GPa": 146, "gap_slope_with_log_volume_eV": -3.34, "least_direct_gap_slope_with_log_volume_eV": -3.34, "hydrostatic_bulk_modulus_GPa": 22.9}, "structure": {"cell": {"a": 3.916, "b": 4.448, "c": 5.937, "beta": 99.85}, "sites": [["Na", "2e", 0.2374, 0.25, 0.2669], ["H", "2e", 0.5482, 0.25, 0.8965], ["S", "2e", 0.244, 0.25, 0.7513]], "relaxed_in": "r²SCAN", "starting_structure": "a calculated one from the Materials Project"}, "ground_state": {"method": "r²SCAN", "program": "dft", "energy_above_hull_meV_per_atom": 0, "band_gap_eV": 3.97, "magnetic_order": "none"}, "notes_on_the_results": {"notes": ["With 2% less and more volume (steps of 0.02 in ln V), and the shape and atoms relaxed, the pressure changes by +0.48 and −0.44 GPa, which is a bulk modulus of 22.9 GPa. Each 1% of volume changes a by 0.37%, b by 0.28% and c by 0.34%, and the angles too.", "The r²SCAN gap changes by +68 meV when squeezed and by −66 meV when stretched, so dE/d ln V is −3.34 eV and dE/dP is 145.6 meV per GPa.", "The gap stays direct, so the least direct gap has nearly the same slope."]}, "run_times": {"this_property": ["r²SCAN relaxation in a fixed cell, 9 runs (6 atoms, 400 k-points): from 6 s (2 steps) to 12 s (5 steps) on 16 vCPUs (AMD EPYC), summing to 79 s.", "r²SCAN single point with band energies, 3 runs (6 atoms, 90 k-points): from 5 s (bands at 99 k-points) to 6 s (bands at 96 k-points) on 4 vCPUs (AMD EPYC), summing to 16 s.", "Together these used 22 vCPU-minutes."]}}